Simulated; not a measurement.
{"material": "amorphous Ge₃₆As₁₆Te₃₁Se₁₇", "nominal_atomic_percent": {"As": 16.0, "Ge": 36.0, "Se": 17.0, "Te": 31.0}, "how_its_cells_were_made": "A learned potential (a NEP) cooled 6 melts of about 100 atoms (starting temperature 1200 K) at 0.7 K/ps, under 0.3 GPa, and another, PET-MAD, annealed them. VASP, in r²SCAN+rVV10 without spin, then relaxed each glass's atoms and volume at 0 K. The melts were cooled under a load, which was chosen to bring six trial glasses near their measured densities. So fast a quench leaves more disorder than a real glass has, and the composition may really crystallise or unmix.", "cell": "Number 6 of 6. One cell's values scatter about the glass's.", "atoms_in_the_cell": {"As": 16, "Ge": 36, "Se": 17, "Te": 31}, "structure": {"method": "A learned potential's quench, last relaxed in r²SCAN+rVV10 by our DFT code.", "cubic_cell_side_angstrom": 14.449, "positions_angstrom": {"As": [[4.14, 4.38, 8.31], [9.55, 6.86, 8.14], [3.33, 6.37, 11.24], [10.93, 14.09, 9.74], [7.4, 0.24, 10.32], [4.38, 0.65, 11.76], [5.53, 1.72, 9.75], [9.73, 13.12, 1.82], [6.69, 5.32, 1.95], [5.85, 1.21, 0.94], [2.37, 4.35, 10.06], [12.1, 13.9, 1.66], [4.17, 7.96, 9.52], [3.67, 13.11, 10.42], [1.1, 13.08, 3.16], [6.26, 13.58, 12.26]], "Ge": [[13.56, 1.12, 13.28], [1.21, 6.71, 7.26], [2.86, 3.33, 6.51], [6.25, 3.8, 3.86], [9.71, 3.04, 3.25], [12.41, 5.62, 9.98], [9.04, 3.36, 12.11], [1.84, 11.66, 1.21], [9.65, 8.76, 6.55], [6.92, 6.26, 12.27], [10.19, 11.57, 3.66], [13.0, 8.99, 8.56], [3.98, 0.23, 8.5], [13.26, 13.35, 9.86], [4.66, 12.36, 4.29], [7.71, 9.64, 5.32], [13.14, 3.4, 2.05], [9.44, 11.28, 0.17], [3.22, 8.59, 0.18], [11.19, 2.04, 9.59], [1.14, 2.82, 14.32], [11.99, 2.39, 5.95], [6.54, 9.72, 13.05], [7.66, 13.07, 8.38], [9.94, 9.19, 3.05], [2.71, 9.22, 3.99], [9.7, 8.1, 10.37], [12.51, 13.47, 6.14], [8.26, 10.05, 11.19], [3.64, 6.6, 7.52], [10.21, 13.52, 7.36], [0.47, 5.94, 9.52], [5.55, 3.67, 0.5], [5.15, 6.89, 5.57], [2.36, 4.88, 2.91], [1.56, 13.15, 11.7]], "Se": [[13.41, 0.87, 4.83], [11.93, 6.7, 7.73], [12.61, 13.34, 13.82], [0.21, 0.65, 11.03], [6.42, 7.58, 14.16], [0.64, 2.09, 2.24], [3.92, 3.2, 4.19], [12.41, 11.63, 4.55], [5.63, 9.16, 6.3], [12.89, 2.93, 8.12], [1.16, 7.37, 11.35], [7.64, 8.64, 3.19], [8.27, 11.97, 5.06], [11.03, 7.94, 4.75], [3.26, 4.42, 0.54], [3.81, 10.43, 1.95], [7.08, 11.12, 0.45]], "Te": [[13.94, 5.02, 0.22], [10.74, 9.04, 0.63], [7.81, 0.71, 13.73], [9.57, 1.48, 6.12], [14.16, 11.34, 11.38], [0.63, 9.64, 0.08], [0.3, 8.61, 3.05], [4.28, 6.89, 3.07], [9.23, 4.83, 1.28], [9.52, 6.15, 12.27], [2.14, 11.73, 5.14], [6.65, 10.81, 9.33], [12.2, 8.25, 11.16], [0.17, 8.71, 6.0], [0.72, 4.61, 5.79], [4.03, 10.04, 12.47], [5.99, 3.84, 12.35], [7.16, 1.37, 3.23], [5.63, 13.7, 6.71], [10.78, 10.51, 8.11], [12.01, 2.98, 11.88], [9.86, 11.9, 12.11], [11.1, 1.88, 1.14], [7.13, 5.1, 5.94], [2.47, 13.73, 14.11], [3.35, 14.38, 2.99], [8.92, 3.26, 9.38], [1.91, 1.03, 7.12], [6.57, 6.93, 9.75], [14.42, 12.51, 7.71], [12.02, 4.47, 4.25]]}}, "density": {"method": "The volume that VASP's r²SCAN+rVV10 gave after the learned potential's quench.", "known_error": "It was about 4% under the measured density in 32 chalcogenide glasses and films.", "g_per_cm3": 5.02}, "thermal_conductivity": {"method": "Calculated by the harmonic theory of Allen and Feldman, in r²SCAN+rVV10 without spin, by our plane-wave PAW DFT code. That relaxed the cell's atoms again at its volume, to 0.003 eV/Å, and found its force constants by perturbation theory, at 300 eV and Γ. They were interpolated to 4×4×4 wavevectors. The long-ranged forces of the Born charges are left out in this cell, where the filled and empty levels at that k-point, which may be a defect's, lie within 0.5 eV, and the levels there are smeared by 0.05 eV. A mode's diffusivity sums its couplings to the others by the heat flux, and we gave that sum's delta function a Gaussian's standard deviation of 0.37 meV, which is four spacings of the lower half of the modes. The modes have Bose–Einstein statistics, and the structure is frozen at every temperature. Anharmonicity, the long free paths of sound waves, any electrons' heat and a film's interfaces are left out.", "known_error": "It usually reads low, and it failed its check on changes. For about 35 chalcogenide glasses and films at room temperature, it gave a median of about 0.75 of the measured value, and 0.6 to 1.15 for eight in ten. Most bulk selenides read about 0.7, as did Ge₂Sb₂Te₅, the best-measured film, while one laboratory's films and two Te-rich glasses mostly read high. It followed the changes among bulk Ge–Ga–Se glasses, but among like tellurides it did worse than assuming none. Other temperatures are unchecked, and many such glasses soften or crystallise below 600 K.", "cautions": ["Some of these results are doubtful; see the notes after them."], "at_300_k_w_per_m_k": 0.149, "along_x_y_and_z_at_300_k_w_per_m_k": [0.141, 0.127, 0.18], "by_temperature_w_per_m_k": {"100 K": 0.138, "150 K": 0.144, "200 K": 0.147, "250 K": 0.149, "300 K": 0.149, "400 K": 0.15, "500 K": 0.151, "600 K": 0.151}, "notes_on_the_results": {"cautions": ["In this cell, some interpolated modes away from Γ are imaginary, and are left out."]}}, "run_times": ["r²SCAN+rVV10 relaxation, perturbation theory and Allen–Feldman sums in our DFT code (100 atoms): 1,135 s on 16 vCPUs (AMD EPYC)."]}